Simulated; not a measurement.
{"step": "EtCpH* → (EtCp)* + H*", "abbreviations": {"EtCpH": "1-ethylcyclopentadiene, C7H10", "EtCp": "ethylcyclopentadienyl, C7H9"}, "face": "RuAl(100)", "about": "Part of a network of reactions for the thermal atomic layer deposition of RuAl on itself. The slab was cut from the crystal at rev-vdW-DF2's lattice (a = 2.993 Å), and is 8.8 Å thick, with its lowest 57% of atoms held and Al outermost. In rev-vdW-DF2 it had the lowest surface energy of 8 endings of 5 low-index faces that aren't polar, each in its smallest cell, at chemical potentials midway between those of the film's equilibria with its two neighbouring solids. In rev-vdW-DF2's tests of this slab with Cl, CO and an adatom, a finer k-mesh than the energies' moved an energy of adsorption by up to 0.02 eV (0.9%), a wider cell (where the site was the same) by 0.02 eV (0.9%), and more held layers by 0.02 eV (1.2%), where the percentages are of those energies' mean size.", "method": "Plane-wave PAW DFT in our DFT code. rev-vdW-DF2 made the structures and vibrations, from starts that learned potentials proposed, and r²SCAN+rVV10, optB88-vdW and RPBE are single points on those structures. optB88-vdW is close kin to rev-vdW-DF2, so their agreement shows little, and RPBE has no dispersion, so it binds large fragments too weakly. A star marks what is adsorbed. Each fragment is alone in its cell on a clean face, where a film that grows is crowded and rough. Energies are electronic, with no zero-point energy unless they say so. The slab is Al48Ru36, with its lowest 48 atoms held, in a cell of 1.07 nm² by 27.5 Å, with a dipole correction. Its k-mesh is 2×2 shifted for structures and 3×3 for energies, which are extrapolated from a Gaussian smearing of 0.2 eV. Each energy had a search for lower electronic states. rev-vdW-DF2's also tested for a magnet, and the other methods have spin only where it found one. Wavenumbers are with the slab held still, so by the reduced mass the stretch of a bond to one of its atoms is too low, by up to about half where that atom is much the lighter. Reactants and products are each at their lowest found, and apart, from runs that aren't among those timed here. Free molecules and solids were relaxed in rev-vdW-DF2 too, in cells and meshes of their own, and each method has one cutoff for them and the slab. Atoms count as bonded within 1.22 times the sum of their covalent radii plus 0.1 Å, and hollows of different stacking aren't told apart.", "search": "The learned potential PET-MAD began 18 scans and 40 guesses with the bonds half made, and refined the lowest, which it also tried at 24 other places. Another learned potential climbed from 32 copies of the lowest tops. DFT tried 2 of the lowest paths, and a lower one may exist. Moves between sites and conformers are taken to be faster than the step. One calculator jumped between all these structures, which is the likely cause of any warning on its trajectory's energy.", "known_errors": ["Against 15 barriers of small molecules on Ru, Rh, Ir and NiAl, derived from measurements (three are those of functionals that match molecular beams, one of them RPBE), the mean absolute error was 0.41 eV (46% of the mean size) in rev-vdW-DF2, 0.50 (55%) in r²SCAN+rVV10, 0.35 (39%) in optB88-vdW and 0.16 (18%) in RPBE. On average rev-vdW-DF2 put the 7 from the gas 0.56 eV (77%) too low, the 5 splittings on the surface 0.29 eV (31%) too low and the 3 recombinations 0.28 eV (22%) too high. In rev-vdW-DF2, 29 differences between them of over 0.2 eV (0.87 on average) were 58% off, and 86% had the right sign. So rev-vdW-DF2 missed our pass mark (0.2 eV and 25%, with differences under 50% off and 85% right in sign). RPBE met it. Trends between faces are barely tested. No measured case had a halogen, a precursor or a large ligand, or was on Mo or a silicide.", "A random 162 steps were searched again on PET-MAD alone, about three times as hard and from another seed. In rev-vdW-DF2 its top was over 0.1 eV lower (about 14% of a typical barrier) in 24, and that much higher in 11. Only 10 of the lower ones were converged saddles that lead to the products, and those were at most 0.5 eV lower.", "As a test of the program alone, VASP made r²SCAN+rVV10 single points on the same structures for 1099 steps of smaller fragments without spin. Its barriers differed from our DFT code's by a mean 0.004 eV (0.6% of their mean size), and by at most 0.03."], "outcome": "The top is a saddle that was converged on DFT's forces, with a negative curvature along its mode. DFT relaxations from its two sides gave the structures before and after it. Those could stop at 0.05 eV/Å, so either may be a shelf and no true minimum.", "top_above_the_reactants_eV": {"rev-vdW-DF2": 0.63, "r²SCAN+rVV10": 0.68, "optB88-vdW": 0.59, "RPBE": 0.53, "range": "0.15 eV, 25% of their mean size (0.09 eV without RPBE)"}, "top_above_the_free_molecule_eV": {"rev-vdW-DF2": -0.86, "r²SCAN+rVV10": -0.69, "optB88-vdW": -0.98, "RPBE": 0.23, "range": "1.21 eV, 175% of their mean size (0.29 eV without RPBE)", "signs": "differ, but only by RPBE's"}, "reaction_energy_eV": {"rev-vdW-DF2": -0.05, "r²SCAN+rVV10": -0.01, "optB88-vdW": -0.1, "RPBE": -0.2, "range": "0.19 eV, of values near zero (0.09 eV without RPBE)", "signs": "too near zero to tell"}, "rates": {"about": "By transition-state theory, at kT/h over the highest in free energy of the top and the two sides, with no tunnelling, diffusion or count of equivalent paths. Where two fragments meet, a constant is per site, and is to be multiplied by both coverages. The adsorbate's atoms vibrate harmonically on a rigid slab, with imaginary modes and those under 50 cm⁻¹ raised to that, which understates the entropy of what is loosely bound.", "°C": [200, 300, 400], "forward": {"rev-vdW-DF2_zero_point_change_to_the_top_eV": -0.12, "rev-vdW-DF2_prefactor_over_the_top_at_300_°C_per_s": "1.9e+13", "log10_rate_constant_per_s": {"rev-vdW-DF2": [7.9, 8.9, 9.6], "r²SCAN+rVV10": [7.3, 8.4, 9.2], "optB88-vdW": [8.2, 9.2, 9.8], "RPBE": [8.9, 9.7, 10.3], "range": [1.6, 1.3, 1.1], "range_without_RPBE": [0.9, 0.8, 0.6]}}, "backward": {"rev-vdW-DF2_zero_point_change_to_the_top_eV": -0.02, "rev-vdW-DF2_prefactor_over_the_top_at_300_°C_per_s": "1.1e+12", "log10_rate_constant_per_s": {"rev-vdW-DF2": [5.1, 6.3, 7.2], "r²SCAN+rVV10": [5.0, 6.2, 7.1], "optB88-vdW": [5.0, 6.2, 7.1], "RPBE": [4.5, 5.8, 6.7], "range": [0.6, 0.5, 0.5], "range_without_RPBE": [0.1, 0.1, 0.1]}}, "from_the_gas": {"about": "Of an ideal gas that is trapped at every collision, and then either leaves or takes this step, on 15 sites a nm².", "collisions_per_site_and_s_at_10_Pa": [8300.0, 7600.0, 7000.0], "log10_chance_per_collision": {"rev-vdW-DF2": [0.0, 0.0, 0.0], "r²SCAN+rVV10": [0.0, 0.0, -0.1], "optB88-vdW": [0.0, 0.0, 0.0], "RPBE": [-6.7, -6.4, -6.1], "range": [6.7, 6.4, 6.1], "range_without_RPBE": [0.0, 0.0, 0.1]}}}, "in_rev-vdW-DF2": {"apart": {"EtCpH*": "C to 1 Al (×3)", "(EtCp)*": "C to 1 Al", "H*": "H to 1 Al"}, "along_the_path": {"before": {"eV_against_the_top_on_the_structures_mesh": -0.51, "parting_C15–H17_Å": 1.14, "bonded": "C to 1 Al (×2)"}, "top": {"eV_against_the_top_on_the_structures_mesh": 0.0, "parting_C15–H17_Å": 1.69, "bonded": "C to 1 Al (×2); H to 1 Al"}, "after": {"eV_against_the_top_on_the_structures_mesh": -0.4, "parting_C15–H17_Å": 2.72, "bonded": "C to 1 Al; H to 1 Al"}}, "at_the_top": {"bonds_to_the_slab_Å": {"C11–Al(s)": [2.1], "C13–Al(s)": [2.19], "H17–Al(s)": [1.68]}, "own_bonds_Å": {"C1–C5": 1.53, "C5–C8": 1.5, "C8–C9": 1.38, "C9–C11": 1.45, "C11–C13": 1.52, "C8–C15": 1.45, "C13–C15": 1.44}, "bader_charge_e": -1.56, "bader_charges_e": {"C1": 0.03, "C5": 0.05, "C8": -0.04, "C9": -0.09, "C11": -0.5, "C13": -0.45, "C15": -0.02}, "work_function_eV": {"clean": 3.36, "with_it": 3.45}, "largest_move_of_a_slab_atom_Å": 0.22, "wavenumbers_cm-1": "628i 55 59 88 115 145 201 233 272 321 368 430 541 596 612 717 745 754 774 817 833 890 910 911 982 994 1034 1053 1067 1149 1200 1216 1241 1286 1309 1359 1364 1417 1444 1450 1506 1574 2862 2914 2927 2962 2983 2985 3007 3066 3078", "structure_Å": "C1 0.00 0.00 3.86; H2 -0.31 -0.47 2.91; H3 -0.86 0.57 4.25; H4 0.22 -0.81 4.58; C5 1.21 0.91 3.66; H6 0.94 1.74 2.97; H7 1.46 1.42 4.62; C8 2.43 0.24 3.14; C9 2.61 -1.08 2.77; H10 1.85 -1.86 2.88; C11 3.92 -1.33 2.20; H12 4.49 -2.18 2.60; C13 4.62 0.03 2.26; H14 5.64 0.06 2.66; C15 3.67 0.94 2.86; H16 3.97 1.84 3.39; H17 3.01 2.06 1.78; Al(s) 3.61 -1.86 0.19; Al(s) 5.17 0.54 0.20; Al(s) 2.75 2.25 0.14"}}, "notes": ["No barrier was sought between the gas and its adsorbed state."], "run_times": ["a search for a fragment's poses with the learned potential PET-MAD (101 atoms): 640 s on 16 vCPUs (AMD EPYC).", "a search for a step's saddles with the learned potential PET-MAD (101 atoms): 836 s on 16 vCPUs (AMD EPYC).", "rev-vdW-DF2 search for a saddle and its ends in our DFT code, with the learned potential PET-MAD choosing the steps (101 atoms): 870 s on 16 vCPUs (AMD EPYC).", "rev-vdW-DF2 relaxation of a slab in our DFT code (84 atoms): 28 s on 16 vCPUs (AMD EPYC).", "rev-vdW-DF2 single point on a slab in our DFT code, with a search for lower electronic states, 3 runs (84 to 101 atoms): 16 to 384 s each on 16 vCPUs (AMD EPYC).", "r²SCAN+rVV10 single point on a slab in our DFT code, with a search for lower electronic states, 2 runs (84 to 101 atoms): 105 to 231 s each on 16 vCPUs (AMD EPYC).", "optB88-vdW single point on a slab in our DFT code, with a search for lower electronic states, 2 runs (84 to 101 atoms): 30 to 56 s each on 16 vCPUs (AMD EPYC).", "RPBE single point on a slab in our DFT code, with a search for lower electronic states, 2 runs (84 to 101 atoms): 25 to 70 s each on 16 vCPUs (AMD EPYC).", "searches for saddles and their ends with a learned potential, and not DFT (101 atoms): 18 s on one shared H100.", "rev-vdW-DF2 force constants of an adsorbate by finite differences in our DFT code, 3 runs (101 atoms): 490 to 639 s each on 16 vCPUs (AMD EPYC)."]}